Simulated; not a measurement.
{"property": "capture of carriers at a defect's level", "host": "α-quartz SiO₂", "formula": "SiO2", "space_group": "P3_221", "defect": "C on a site of Si next to P on a site of Si", "symbol": "C_Si–P_Si", "level": "(0/-1)", "method": "Every value is calculated by DFT, and not measured, in our plane-wave PAW DFT code. Each is under its method's name: the screened hybrid HSE06; DD-r²SCAN, which is r²SCAN with a share of 1/ε∞ = 0.417 of unscreened exact exchange; the middle-range hybrid HISS; or plain r²SCAN, whose gap is too narrow. The cell has 144 sites, on r²SCAN's lattice, with one mean-value k-point and smooth cutoffs centred on 510 eV (HSE06 and HISS) and 540 eV (DD-r²SCAN and r²SCAN). Each charge's start came from a search of many sites, shapes and spins in r²SCAN and HSE06, on an earlier build. HSE06 relaxed those starts. To find two states that a downhill path joins, one charge's structure is then given the other charge and relaxed. Each method relaxed both states at those spins, and followed each along the line through the minima, with closed shells kept unpolarised. Lower electronic states were searched for at both minima's structures, and not at the other points. The points take a looser SCF tolerance than the default, which moved a test's energy by under 0.2 meV. Where the carrier leaves its orbital on the defect, the difference of the two curves is extended as a straight line. Levels have Kumagai and Oba's correction (Phys. Rev. B 89, 195205), and count from that method's own band edges. The ions beyond the cell are added, as a second vibration that a point charge displaces, to the relaxation energies, Huang–Rhys factors, light, barriers and cross-sections. Cross-sections follow Alkauskas, Yan and Van de Walle (Phys. Rev. B 90, 075202), on each method's anharmonic curves. All take HSE06's electron–phonon coupling with the bands within 26 meV of the edge, uncorrected for the cell's charge, and a point charge's Sommerfeld factor at HSE06's harmonic mean mass. That analysis is by our own code. There is no spin–orbit coupling, dispersion term, vibrational entropy or narrowing of the gap by vibrations.", "lab_check": {"result": "This kind missed most of the marks that were set before it was compared with measurements. Only its levels passed. The figures are HSE06's, mostly for Si, Ge and GaN, and no gate oxide or silicon nitride was checked.", "levels": "Passed in HSE06 and DD-r²SCAN, and missed in the other two. 55 of 57 were found, and missed by 0.13 eV on average (10% of the gap), and by up to 0.67. DD-r²SCAN's missed by 0.13, HISS's by 0.18 and r²SCAN's by 0.28. Differences within a host missed by 0.14 eV, which is 90% of their mean size, though those over 0.2 eV had the right sign in 93% of pairs. The only three in oxides (Ga₂O₃ and ZnO) were all about 0.4 eV too shallow (34 to 71% of their depth). HSE06's gaps of GaN and AlN are 8% too narrow, and the other hybrids' 5 to 16% too wide. Oxides' gaps may be further off.", "relaxation_energies": "Missed. 20 were too large by 0.17 eV on average (53% of the measured mean), as an offset and not a factor, and the other hybrids' were larger still. In GaN about 0.07 eV of that comes from how the measured ones are defined. Changes within a host were good to 28%, and those over 0.1 eV had the right sign in 96% of pairs. Ten phonon energies were 37% too low, largely as they leave out the ions beyond the cell.", "light": "Missed. All 16 energies were too low, by 0.45 eV on average (17%; DD-r²SCAN's missed by 12% and HISS's by 11%) and by up to 1.3 in ZnO, though changes over 0.2 eV within a host all had the right sign. Ten widths in GaN were within 11% on average, but their order was unreliable.", "cross_sections": "Missed badly. 30 of 44 got a value. The 16 that release under three times their relaxation energy were off by a median factor of 10, and by up to 10⁵. The other 14 were off by a median factor of about 6,000, and by up to 10¹⁰ or more, nearly all too low, as were all 7 at attractive centres.", "barriers": "Missed. The cross-sections' own had a value for only 11, which missed by 0.02 eV on average, or as much as their size. Of the 16 classical barriers on the curves, 8 were under 0.1 eV, and the rest were 0.12 to 2.3 eV. So a high barrier or a small cross-section here doesn't show that the real capture is slow."}, "known_error": "A random sample, of 69 levels of 25 defects, was repeated in HSE06 in a cell about twice as large, at one k-point. In gaps over 2 eV the levels moved by 0.3% of the gap on average, the relaxation energies by 1.5% of their mean and the barriers by 5% of theirs. In narrower gaps those were 1.3%, 7% and 27%, the last mostly in a few cases. Cross-sections typically moved under twofold, but at worst by over 10⁵ (in Ge). By the later, fuller set of those repeats, about one in nine distances between the minima, and one in seven Huang–Rhys factors, moved by 10% or more. Searching 26 crossings in all coordinates changed their barriers by about 20% of their mean, and lowered 5 by over 0.1 eV. In a small cell, VASP's HSE06 repeated 172 sums of the two relaxation energies to 0.3% of their mean in the wider gaps, and to 0.5% in the narrower. In one more it ended in another electronic state, and was 55% higher. A barrier that rests on an extended curve is rough. Searching 61 defects again, with three times the random moves, found a lower state at 7 of their 183 stable charges (4%).", "definitions": "Q is the mass-weighted distance along the straight line from the higher charge's minimum (x = 0) to the lower's (x = 1). A charge's relaxation energy is its energy at the other's structure above its own minimum. Its phonon energy is from the cell's curvature along Q about that minimum, and its Huang–Rhys factor counts the phonons in its relaxation. A barrier on the curves is the least classical energy at which the two states meet, with the carrier at its band's edge. Tunnelling or a crossing off the line can make a real activation energy far lower, and a repulsive centre's field adds to it. Marcus's is (released − λ)²/4λ, for the mean relaxation energy λ, where the two are within twofold. A capture is inverted if it releases more than the final charge's relaxation energy. Light's energies are vertical ones, between the level and that band's edge. They're given where they lie in the gap and both charges keep the carrier on the defect, and don't show that it glows. A width is at half height, for a Gaussian. It takes one vibration along the line for all those in the cell, and so is narrower than they would give wherever soft and stiff ones both take part. A cross-section is for direct capture by many phonons alone, into one final structure, and is the coefficient over √(3kT/m), with the density-of-states mass. It leaves out capture through excited or hydrogen-like states, other vibrations, Auger capture and light, so a real one can be far larger. The carrier is taken to be in its band, though many oxides trap holes by themselves. A host's atom between the sites, with an empty site beside it, has sometimes just swung aside by about 1 Å, with its bonds whole. A small v is a vacancy.", "notes_with_values_in_HSE06_unless_they_name_another_method": ["Some of these results are doubtful; see the notes after them."], "band_gap_eV": {"HSE06": 7.82, "DD-r²SCAN": 10.58, "HISS": 8.97, "r²SCAN": 6.61}, "level_above_valence_band_eV": {"HSE06": 4.51, "DD-r²SCAN": 6.38, "HISS": 5.32, "r²SCAN": 3.73}, "distance_between_the_minima_u½Å": {"HSE06": 5.78, "DD-r²SCAN": 6.08, "HISS": 5.92, "r²SCAN": 5.68}, "longest_move_of_an_atom_Å": {"HSE06": 0.78, "DD-r²SCAN": 0.8, "HISS": 0.79, "r²SCAN": 0.78}, "part_of_each_relaxation_energy_from_ions_beyond_the_cell_eV": 0.33, "states": [{"charge": 0, "net_spin_μB": 1, "structure_in_HSE06": "One C lies on a 4-fold site of Si, with 4 O at 1.38 to 1.40 Å. One P lies 0.42 Å from a 4-fold site of Si, with 4 O at 1.58 to 1.76 Å. Those two atoms are 2.85 Å apart.", "relaxation_energy_eV": {"HSE06": 2.33, "DD-r²SCAN": 2.65, "HISS": 2.59, "r²SCAN": 2.18}, "phonon_energy_meV": {"HSE06": 43, "DD-r²SCAN": 46, "HISS": 46, "r²SCAN": 41}, "Huang_Rhys_factor": {"HSE06": 49.0, "DD-r²SCAN": 53.0, "HISS": 52.0, "r²SCAN": 48.0}}, {"charge": -1, "net_spin_μB": 0, "structure_in_HSE06": "One O lies between the sites, with 1 C at 1.35 Å, 1 Si at 1.79 Å and 3 O at 2.09 to 2.30 Å. One C lies 0.61 Å from a 4-fold site of Si, with 4 O at 1.35 to 1.43 Å. One P lies 0.30 Å from a 4-fold site of Si, with 3 O at 1.63 to 1.64 Å. A 2-fold site of O is empty, 1.47 Å from the O, 2.13 Å from the C and 1.50 Å from the P.", "relaxation_energy_eV": {"HSE06": 2.88, "DD-r²SCAN": 3.13, "HISS": 3.08, "r²SCAN": 2.7}, "phonon_energy_meV": {"HSE06": 46, "DD-r²SCAN": 47, "HISS": 47, "r²SCAN": 45}, "Huang_Rhys_factor": {"HSE06": 58.0, "DD-r²SCAN": 63.0, "HISS": 61.0, "r²SCAN": 55.0}}], "electron_capture": {"reaction": "C_Si–P_Si(0) + e⁻ → C_Si–P_Si(-1)", "centre": "neutral", "energy_released_eV": {"HSE06": 3.31, "DD-r²SCAN": 4.2, "HISS": 3.65, "r²SCAN": 2.88}, "barrier_on_the_curves_eV": {"HSE06": 0.05, "HISS": 0.08, "r²SCAN": 0.01}, "Marcus's_barrier_eV": {"HSE06": 0.05, "DD-r²SCAN": 0.15, "HISS": 0.06, "r²SCAN": 0.02}, "emitted_light_eV": {"HSE06": 0.44, "DD-r²SCAN": 1.08, "HISS": 0.57, "r²SCAN": 0.18}, "its_width_at_0_K_eV": {"DD-r²SCAN": 0.65}, "absorbed_light_that_frees_the_carrier_eV": {"HSE06": 5.64, "DD-r²SCAN": 6.85, "HISS": 6.24, "r²SCAN": 5.06}, "direct_multiphonon_cross_section_at_300_K_cm²": {"HSE06": 4.3e-15, "DD-r²SCAN": 6.5e-17, "HISS": 2.4e-15, "r²SCAN": 1e-14}, "its_range_among_the_hybrids_in_decades": 1.8, "in_HSE06": {"coupling_eV_per_u½Å": 0.017, "coupling_taken_at": "C_Si–P_Si(-1)", "Sommerfeld_factor_at_300_K": 1.0, "coefficient_at_300_K_cm³_per_s": 7.2e-08, "cross_section_cm²": {"150 K": 5.5e-15, "450 K": 3.9e-15}, "its_activation_energy_near_300_K_eV": -0.01}}, "hole_capture": {"reaction": "C_Si–P_Si(-1) + h⁺ → C_Si–P_Si(0)", "centre": "attractive", "energy_released_eV": {"HSE06": 4.51, "DD-r²SCAN": 6.38, "HISS": 5.32, "r²SCAN": 3.73}, "barrier_on_the_curves_eV": {"DD-r²SCAN": "over 2.5", "HISS": "over 2.5"}, "Marcus's_barrier_eV": {"HSE06": 0.35, "DD-r²SCAN": 1.05, "HISS": 0.55, "r²SCAN": 0.17}, "emitted_light_eV": {"HSE06": 2.18, "DD-r²SCAN": 3.73, "HISS": 2.73, "r²SCAN": 1.55}, "its_width_at_0_K_eV": {"HSE06": 0.55, "DD-r²SCAN": 0.55, "HISS": 0.56, "r²SCAN": 0.55}, "absorbed_light_that_frees_the_carrier_eV": {"HSE06": 7.38, "DD-r²SCAN": 9.5, "HISS": 8.4, "r²SCAN": 6.43}, "doubts_on_the_cross_section": "With the coupling at C_Si–P_Si(-1) instead, HSE06 gives 9.3e-24 cm². An attractive centre often captures much faster through its hydrogen-like states.", "direct_multiphonon_cross_section_at_300_K_cm²": {"HSE06": 4e-22, "DD-r²SCAN": "under 1e-24", "HISS": "under 1e-24", "r²SCAN": 2.4e-18}, "in_HSE06": {"coupling_eV_per_u½Å": 0.0093, "coupling_taken_at": "C_Si–P_Si(0)", "Sommerfeld_factor_at_300_K": 63.0, "coefficient_at_300_K_cm³_per_s": 2.3e-15, "cross_section_cm²": {"150 K": 4.7e-22, "450 K": 6.5e-22}, "its_activation_energy_near_300_K_eV": 0.01}}, "agreement_between_methods": {"the_level_lies": {"in the gap's upper half": "HSE06, DD-r²SCAN, HISS and r²SCAN"}, "the_lower_barrier_on_the_curves_is": {"the electron's": "HSE06, DD-r²SCAN, HISS and r²SCAN"}, "the_electron's_capture_is": {"inverted": "HSE06, DD-r²SCAN, HISS and r²SCAN"}, "the_hole's_capture_is": {"inverted": "HSE06, DD-r²SCAN, HISS and r²SCAN"}, "range_of_λ_among_the_hybrids_as_percent_of_its_mean": 10}, "atoms_in_HSE06": {"orbital_that_takes_the_carrier": "By Löwdin's projections at x = 0.43 and one k-point, which can make like atoms differ, it has 46% on P1 (mostly s), 25% on O1 (mostly p) and 10% on O7 (mostly p), and 0% on the half of the atoms that is furthest from the defect.", "bonds_and_near_distances_that_change_most_Å_from_0_to_-1": ["O1–Si1 2.767 → 1.786", "O1–P1 1.758 → 2.693", "O1–O7 3.36 → 4.28", "Si1–O2 1.650 → 1.757", "O9–Si1 1.616 → 1.702", "O5–P1 1.582 → 1.639", "O8–Si1 1.611 → 1.665"], "columns": "atom | place at x = 0, in Å from the defect's middle | move to x = 1, in Å | moments at x = 0 and 1, in μB | Bader charges likewise", "nearest_atoms": ["C1 | 0.46 -0.98 0.92 | 0.01 -0.28 0.28 | 0.01 0.00 | 2.27 2.20", "P1 | -0.46 0.98 -0.92 | -0.07 0.19 -0.12 | 0.49 0.00 | 3.04 2.39", "O1 | -0.25 0.16 0.62 | -0.22 -0.45 0.60 | 0.19 0.00 | -1.26 -1.35", "O2 | -0.25 -1.61 1.93 | 0.22 -0.51 0.22 | 0.02 0.00 | -1.40 -1.35", "O3 | 1.74 -0.64 1.37 | 0.02 -0.13 0.12 | 0.00 0.00 | -1.43 -1.44", "O4 | 0.56 -1.82 -0.19 | -0.01 -0.06 0.11 | 0.00 0.00 | -1.42 -1.42", "O5 | -1.40 2.07 -0.26 | -0.22 0.18 -0.20 | 0.02 0.00 | -1.63 -1.63", "O6 | -1.54 0.02 -1.58 | -0.11 0.15 -0.10 | 0.04 0.00 | -1.62 -1.62", "O7 | -0.05 1.82 -2.29 | -0.06 0.08 -0.14 | 0.15 0.00 | -1.59 -1.64", "Si1 | -1.71 -1.17 2.56 | 0.23 0.01 -0.15 | 0.00 0.00 | 3.34 3.34", "O8 | -2.81 -0.73 1.46 | -0.03 -0.06 0.04 | 0.00 0.00 | -1.67 -1.67", "O9 | -2.23 -2.50 3.31 | 0.04 0.04 -0.08 | 0.00 0.00 | -1.67 -1.67"]}, "curves_in_HSE06": {"columns": "x | Q in u½Å | the cell's energy in eV above its own minimum, of C_Si–P_Si(0) | of C_Si–P_Si(-1). Brackets mark a point that the curve leaves out, as one charge's electrons are changing their state there or before it, and a dash one that wasn't obtained.", "points": ["-0.43 | -2.50 | 2.670 | (6.630)", "-0.35 | -2.01 | 1.459 | 5.249", "-0.25 | -1.45 | 0.640 | 4.172", "-0.17 | -1.00 | 0.262 | 3.529", "0.00 | 0.00 | 0.000 | 2.543", "0.14 | 0.83 | 0.107 | 1.965", "0.29 | 1.65 | 0.347 | 1.499", "0.43 | 2.48 | 0.647 | 1.096", "0.57 | 3.30 | 0.964 | 0.728", "0.71 | 4.13 | 1.281 | 0.392", "0.86 | 4.95 | 1.605 | 0.121", "1.00 | 5.78 | 1.995 | 0.000", "1.16 | 6.71 | 2.728 | 0.266", "1.23 | 7.13 | 3.269 | 0.638", "1.32 | 7.65 | 4.272 | 1.460", "1.40 | 8.10 | 5.616 | 2.675"]}, "host_crystal": {"primitive_cell_Å": ["4.9192 0.0000 0.0000", "-2.4596 4.2602 0.0000", "0.0000 0.0000 5.4160"], "supercell_matrix": [[-2, 1, 0], [-2, -3, 0], [2, 1, 2]], "nearest_image_Å": 13, "means_over_directions_in_r²SCAN": {"optical_permittivity": 2.4, "static_permittivity": 4.5, "mean_longitudinal_optical_phonon_meV": 124}, "masses_of_one_band_and_valley_in_HSE06": {"electron": {"density_of_states": 0.49, "harmonic_mean": 0.49}, "hole": {"density_of_states": 4.2, "harmonic_mean": 3.0}}}, "notes_on_the_results": {"notes_with_values_in_HSE06_unless_they_name_another_method": ["This C_Si–P_Si(0) lies 0.98 eV above the lowest that was found at that charge, and so is metastable. The level between the two charges' lowest states is at 5.49 eV from the valence band's edge.", "C_Si–P_Si(0) is never the lowest charge (a negative U), by at least 0.01 eV: +1 and -1 are equal at 5.50 eV from the valence band's edge.", "In HSE06, DD-r²SCAN, HISS and r²SCAN an atom moves by over 0.6 Å, so one straight vibration describes the change only roughly.", "In DD-r²SCAN and HISS the bound on the hole's barrier holds only on this straight line. Two parabolas with the mean relaxation energy would cross at under half that height, so a bent path may be far lower.", "A level that involves a strongly relaxed state can depend on the cell. "]}, "run_times": ["HSE06 relaxation and search for lower electronic states in our DFT code, 4 runs (144 atoms): 17 to 25 s each on one H100.", "HSE06 in our DFT code: both charges' relaxations, the points of both curves, and the searches for lower electronic states (144 atoms): 140 s on one H100.", "HSE06 relaxation of the perfect supercell, and band edges in the primitive cell, in our DFT code (144 atoms): 15 s on one H200.", "HSE06 electron–phonon couplings with the band edges in our DFT code (144 atoms): 125 s on one H100.", "DD-r²SCAN in our DFT code: both charges' relaxations, the points of both curves, and the searches for lower electronic states (144 atoms): 225 s on one H100.", "DD-r²SCAN relaxation of the perfect supercell, and band edges in the primitive cell, in our DFT code (144 atoms): 14 s on one H200.", "HISS in our DFT code: both charges' relaxations, the points of both curves, and the searches for lower electronic states (144 atoms): 243 s on one H100.", "HISS relaxation of the perfect supercell, and band edges in the primitive cell, in our DFT code (144 atoms): 24 s on one H200.", "r²SCAN in our DFT code: both charges' relaxations, the points of both curves, and the searches for lower electronic states (144 atoms): 1,125 s on 32 vCPUs (Intel Xeon Platinum 8488C).", "r²SCAN relaxation of the perfect supercell, and band edges in the primitive cell, in our DFT code (144 atoms): 10 s on 32 vCPUs (AMD EPYC)."]}